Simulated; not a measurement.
{"material": "Pb(111) on Sc₂Si₂O₇(110) (thortveitite structure)", "family": "metal films on oxides and halides", "design": {"metal": "Pb(111)", "substrate": "Sc2Si2O7(110)"}, "interface": "Pb(111) on Sc₂Si₂O₇(110) (thortveitite structure)", "metal_structure": "fcc", "model": "A clean film on a clean face, at 0 K. It is strained to a common cell with at least six of its atoms to a layer, and never to a smaller one or a multiple of that, even where the two lattices match, so it usually meets the face at many different sites. The work of adhesion is the work to part them, or twice the metal's surface energy if that is less. The contact angle follows from it by the Young–Dupré equation.", "method": "r²SCAN+rVV10 with PAW at 450 eV, in the DFT code. The learned potential PET-MAD searched for the face's reconstruction and the film's placing, and DFT relaxed the lowest that it found, with the ceramic's lower half held and the film's outer layers rigid. There is no dipole correction. Each material's crystal and surface energy, and an insulator's band edges, were calculated once beforehand, and aren't among this design's timed runs.", "check_against_measurements": {"summary": "The work of adhesion was compared with published wetting, mostly read at second hand (Harding 1970, Ogino 1973, Li 1992, Gladkikh 2015, and others). Nearly all is of liquid drops, whose works were divided by 0.78, the median ratio of the liquids' measured tensions to the calculated surface energies. On 46 pairs, changes were 0.73 J/m² off, against 0.84 for predicting none, but changes of substrate alone were no better than predicting none, and Fe, Co and Ni on silica came out about 1 J/m² too low. So the least change is supported only for a change of metal. A single contact angle, fitted to all pairs, does better, at 0.60. Pairs that reacted in the laboratory were left out, though some are allowed here, such as Ti on MgO. The angle was not scored, and the height and the barrier are unchecked. Three pairs that were found later, on Y₂O₃ and BaTiO₃, were missed by 0.4 to 0.6 J/m², and leave those figures nearly as they are. Only 16 of the listed crystals were compared, so the rest are unchecked, as are films of Sb, Bi and compounds.", "properties": {"work of adhesion": {"bar": "missed, with an error in a change of 0.73 J/m² where at most 0.45 was allowed, and 73% of signs right where 80% were needed", "least_change_taken_as_resolved": "0.8 J/m²"}}, "failed": {"a work of adhesion's change between two substrates": "an error in a change of 0.68 J/m², against a bar of 0.45 and 0.60 for predicting no change"}}, "work_of_adhesion_J_per_m2": 0.36, "work_to_part_J_per_m2": 0.36, "work_to_part_before_sides_relax_J_per_m2": 0.38, "work_to_part_by_PET_MAD_J_per_m2": 0.18, "given_back_as_sides_relax_J_per_m2": {"film": 0.01, "ceramic": 0.01}, "contact_angle_degrees": 103, "metal_surface_energy_J_per_m2": 0.47, "ceramic_surface_energy_mean_of_both_faces_J_per_m2": 1.24, "first_layer_above_highest_ceramic_atom_angstrom": 2.83, "first_layer_to_nearest_ceramic_atom": {"Pb–O": {"least_angstrom": 2.97, "mean_angstrom": 3.28, "film_atoms": 9, "film_atoms_near_the_least": 6, "near_means_within_angstrom": 0.35}, "Pb–Sc": {"least_angstrom": 3.58, "mean_angstrom": 4.0, "film_atoms": 9, "film_atoms_near_the_least": 4, "near_means_within_angstrom": 0.35}, "Pb–Si": {"least_angstrom": 3.75, "mean_angstrom": 4.24, "film_atoms": 9, "film_atoms_near_the_least": 3, "near_means_within_angstrom": 0.35}}, "in_the_top_angstrom_of_a_cell_of_the_bare_face": "2 O, 1 Sc and 1 Si", "area_angstrom2": 99.0, "film_principal_strains": [0.0467, -0.0108], "angle_as_laid_between_film_shortest_in_plane_bond_and_face_shortest_repeat_degrees": 19.7, "k_mesh": [3, 3, 1], "electron_barrier_with_HSE06_edges_eV": 1.78, "ceramic_HSE06_gap_on_its_mesh_eV": 6.42, "barrier_range_over_the_middle_atoms_eV": 0.24, "barrier_definition": "The bulk's HSE06 conduction edge, lined up on the electrostatic potential at the slab's middle atoms, less the slab's r²SCAN+rVV10 Fermi level. The range is the span of those atoms' line-ups. That span is between single sites of a thin, relaxed slab, and isn't the mean's error. In 173 test designs the innermost atoms alone moved the mean by at most about 0.25 eV.", "bulk_HSE06_and_r2SCAN_edges_seconds_on_16_CPUs": 15, "crystals": ["Sc₂Si₂O₇ is indexed in C2/m, with a = 6.503 Å, b = 8.477 Å, c = 4.677 Å, β = 102.8°, as DFT relaxed it. It started from the Crystallography Open Database's entry 1528085, which PET-MAD relaxed first."], "structure_relaxed_by_PET_MAD": {"cell_angstrom": [[9.353, 0.0, 0.0], [-1.436, 10.587, 0.0], [0.0, 0.0, 31.698]], "elements": ["O", "O", "O", "O", "O", "O", "O", "O", "Sc", "Sc", "Sc", "Sc", "Si", "Si", "Si", "Si", "O", "O", "O", "O", "O", "O", "O", "O", "O", "O", "O", "O", "Si", "Si", "Si", "Si", "Sc", "Sc", "Sc", "Sc", "O", "O", "O", "O", "O", "O", "O", "O", "O", "O", "O", "O", "O", "O", "O", "O", "Sc", "Sc", "Sc", "Sc", "Si", "Si", "Si", "Si", "O", "O", "O", "O", "O", "O", "O", "O", "O", "O", "O", "O", "Si", "Si", "Si", "Si", "Sc", "Sc", "Sc", "Sc", "O", "O", "O", "O", "O", "O", "O", "O", "Pb", "Pb", "Pb", "Pb", "Pb", "Pb", "Pb", "Pb", "Pb", "Pb", "Pb", "Pb", "Pb", "Pb", "Pb", "Pb", "Pb", "Pb", "Pb", "Pb", "Pb", "Pb", "Pb", "Pb", "Pb", "Pb", "Pb", "Pb", "Pb", "Pb", "Pb", "Pb", "Pb", "Pb", "Pb", "Pb"], "positions_angstrom": [[1.782, 2.841, 5.71], [1.063, 8.134, 5.71], [6.458, 2.841, 5.71], [5.74, 8.134, 5.71], [4.765, 0.569, 5.5], [4.047, 5.862, 5.5], [0.089, 0.569, 5.5], [-0.63, 5.862, 5.5], [2.635, 4.608, 6.15], [1.917, 9.902, 6.15], [7.312, 4.608, 6.15], [6.594, 9.902, 6.15], [1.006, 1.584, 6.372], [0.288, 6.877, 6.372], [5.682, 1.584, 6.372], [4.964, 6.877, 6.372], [2.092, 0.571, 7.137], [1.374, 5.864, 7.137], [6.769, 0.571, 7.137], [6.051, 5.864, 7.137], [0.073, 2.179, 7.575], [-0.645, 7.473, 7.575], [4.749, 2.179, 7.575], [4.031, 7.473, 7.575], [3.24, 4.307, 8.031], [2.522, 9.6, 8.031], [7.917, 4.307, 8.031], [7.199, 9.6, 8.031], [4.132, 3.122, 8.72], [3.414, 8.415, 8.72], [8.808, 3.122, 8.72], [8.09, 8.415, 8.72], [2.526, 0.227, 9.165], [1.808, 5.521, 9.165], [7.203, 0.227, 9.165], [6.485, 5.521, 9.165], [0.653, 3.803, 9.593], [-0.065, 9.096, 9.593], [5.33, 3.803, 9.593], [4.612, 9.096, 9.593], [3.183, 2.132, 9.595], [2.465, 7.425, 9.595], [7.86, 2.132, 9.595], [7.142, 7.425, 9.595], [1.13, 0.984, 10.603], [0.412, 6.277, 10.618], [5.811, 0.983, 10.613], [5.09, 6.277, 10.608], [2.897, 4.667, 10.785], [2.179, 9.964, 10.783], [7.574, 4.666, 10.781], [6.854, 9.959, 10.781], [1.796, 2.892, 11.075], [1.081, 8.187, 11.069], [6.474, 2.894, 11.077], [5.752, 8.187, 11.077], [-0.508, 5.313, 11.553], [-1.226, 10.613, 11.544], [4.173, 5.317, 11.549], [3.454, 10.61, 11.551], [0.375, 4.124, 12.253], [-0.342, 9.427, 12.249], [5.057, 4.134, 12.257], [4.331, 9.42, 12.256], [4.362, 1.011, 12.714], [3.646, 6.306, 12.71], [9.036, 1.014, 12.704], [8.308, 6.28, 12.728], [2.272, 2.557, 13.128], [1.555, 7.853, 13.116], [6.961, 2.57, 13.132], [6.233, 7.854, 13.132], [3.377, 1.573, 13.882], [2.651, 6.859, 13.871], [8.055, 1.567, 13.881], [7.33, 6.864, 13.89], [1.024, 3.827, 14.113], [0.313, 9.122, 14.1], [5.706, 3.825, 14.119], [4.983, 9.118, 14.121], [8.963, 2.552, 14.808], [8.235, 7.873, 14.793], [4.271, 2.579, 14.798], [3.534, 7.862, 14.807], [2.633, 0.295, 14.56], [1.9, 5.59, 14.543], [7.296, 0.292, 14.534], [6.565, 5.604, 14.577], [8.317, 12.073, 17.541], [11.151, 14.358, 17.58], [8.822, 8.508, 17.663], [11.556, 10.818, 17.545], [5.052, 13.199, 17.629], [9.301, 4.998, 17.67], [12.133, 7.326, 17.567], [5.535, 9.646, 17.664], [6.012, 6.094, 17.565], [6.326, 11.524, 20.309], [9.122, 13.904, 20.322], [6.786, 7.984, 20.354], [9.607, 10.412, 20.332], [12.388, 12.71, 20.29], [7.263, 4.485, 20.319], [10.093, 6.856, 20.357], [12.853, 9.181, 20.323], [13.334, 5.648, 20.347], [4.318, 10.973, 23.338], [7.117, 13.326, 23.338], [4.797, 7.444, 23.338], [7.595, 9.797, 23.338], [10.394, 12.149, 23.338], [5.276, 3.915, 23.338], [8.074, 6.268, 23.338], [10.873, 8.62, 23.338], [11.352, 5.092, 23.338], [8.369, 11.757, 26.198], [11.167, 14.11, 26.198], [8.848, 8.228, 26.198], [11.646, 10.581, 26.198], [5.091, 12.934, 26.198], [9.326, 4.699, 26.198], [12.125, 7.052, 26.198], [5.57, 9.405, 26.198], [6.049, 5.876, 26.198]]}, "structure_relaxed_by_DFT": {"cell_angstrom": [[9.353, 0.0, 0.0], [-1.436, 10.587, 0.0], [0.0, 0.0, 31.698]], "elements": ["O", "O", "O", "O", "O", "O", "O", "O", "Sc", "Sc", "Sc", "Sc", "Si", "Si", "Si", "Si", "O", "O", "O", "O", "O", "O", "O", "O", "O", "O", "O", "O", "Si", "Si", "Si", "Si", "Sc", "Sc", "Sc", "Sc", "O", "O", "O", "O", "O", "O", "O", "O", "O", "O", "O", "O", "O", "O", "O", "O", "Sc", "Sc", "Sc", "Sc", "Si", "Si", "Si", "Si", "O", "O", "O", "O", "O", "O", "O", "O", "O", "O", "O", "O", "Si", "Si", "Si", "Si", "Sc", "Sc", "Sc", "Sc", "O", "O", "O", "O", "O", "O", "O", "O", "Pb", "Pb", "Pb", "Pb", "Pb", "Pb", "Pb", "Pb", "Pb", "Pb", "Pb", "Pb", "Pb", "Pb", "Pb", "Pb", "Pb", "Pb", "Pb", "Pb", "Pb", "Pb", "Pb", "Pb", "Pb", "Pb", "Pb", "Pb", "Pb", "Pb", "Pb", "Pb", "Pb", "Pb", "Pb", "Pb"], "positions_angstrom": [[1.782, 2.841, 5.71], [1.063, 8.134, 5.71], [6.458, 2.841, 5.71], [5.74, 8.134, 5.71], [4.765, 0.569, 5.5], [4.047, 5.862, 5.5], [0.089, 0.569, 5.5], [-0.63, 5.862, 5.5], [2.635, 4.608, 6.15], [1.917, 9.902, 6.15], [7.312, 4.608, 6.15], [6.594, 9.902, 6.15], [1.006, 1.584, 6.372], [0.288, 6.877, 6.372], [5.682, 1.584, 6.372], [4.964, 6.877, 6.372], [2.092, 0.571, 7.137], [1.374, 5.864, 7.137], [6.769, 0.571, 7.137], [6.051, 5.864, 7.137], [0.073, 2.179, 7.575], [-0.645, 7.473, 7.575], [4.749, 2.179, 7.575], [4.031, 7.473, 7.575], [3.24, 4.307, 8.031], [2.522, 9.6, 8.031], [7.917, 4.307, 8.031], [7.199, 9.6, 8.031], [4.132, 3.122, 8.72], [3.414, 8.415, 8.72], [8.808, 3.122, 8.72], [8.09, 8.415, 8.72], [2.526, 0.227, 9.165], [1.808, 5.521, 9.165], [7.203, 0.227, 9.165], [6.485, 5.521, 9.165], [0.653, 3.803, 9.593], [-0.065, 9.096, 9.593], [5.33, 3.803, 9.593], [4.612, 9.096, 9.593], [3.183, 2.132, 9.595], [2.465, 7.425, 9.595], [7.86, 2.132, 9.595], [7.142, 7.425, 9.595], [1.129, 0.985, 10.563], [0.412, 6.279, 10.577], [5.811, 0.984, 10.575], [5.09, 6.278, 10.567], [2.903, 4.662, 10.758], [2.184, 9.959, 10.758], [7.579, 4.662, 10.755], [6.859, 9.953, 10.755], [1.784, 2.898, 11.094], [1.07, 8.193, 11.09], [6.463, 2.9, 11.097], [5.741, 8.192, 11.097], [-0.509, 5.327, 11.534], [-1.228, 10.625, 11.525], [4.171, 5.33, 11.53], [3.452, 10.623, 11.534], [0.378, 4.155, 12.247], [-0.338, 9.458, 12.243], [5.061, 4.165, 12.252], [4.334, 9.45, 12.251], [4.347, 1.075, 12.643], [3.629, 6.376, 12.632], [9.019, 1.079, 12.629], [8.293, 6.349, 12.653], [2.256, 2.582, 13.108], [1.539, 7.88, 13.103], [6.943, 2.594, 13.116], [6.215, 7.877, 13.114], [3.378, 1.603, 13.844], [2.655, 6.888, 13.834], [8.056, 1.594, 13.842], [7.332, 6.892, 13.853], [1.027, 3.85, 14.134], [0.316, 9.15, 14.125], [5.711, 3.85, 14.144], [4.986, 9.141, 14.143], [8.957, 2.578, 14.762], [8.228, 7.902, 14.75], [4.261, 2.61, 14.756], [3.534, 7.883, 14.766], [2.648, 0.321, 14.506], [1.923, 5.608, 14.486], [7.317, 0.312, 14.482], [6.587, 5.624, 14.525], [8.361, 11.99, 17.561], [11.106, 14.314, 17.556], [8.844, 8.454, 17.631], [11.595, 10.751, 17.568], [5.059, 13.134, 17.606], [9.298, 4.955, 17.635], [12.081, 7.27, 17.562], [5.55, 9.571, 17.656], [5.945, 6.021, 17.579], [6.343, 11.479, 20.287], [9.131, 13.849, 20.298], [6.792, 7.933, 20.322], [9.633, 10.353, 20.318], [12.408, 12.676, 20.262], [7.279, 4.434, 20.267], [10.085, 6.804, 20.329], [12.865, 9.114, 20.294], [13.333, 5.586, 20.347], [4.316, 11.037, 23.19], [7.115, 13.389, 23.19], [4.795, 7.508, 23.19], [7.594, 9.86, 23.19], [10.392, 12.213, 23.19], [5.274, 3.979, 23.19], [8.073, 6.332, 23.19], [10.871, 8.684, 23.19], [11.35, 5.155, 23.19], [8.367, 11.821, 26.05], [11.166, 14.174, 26.05], [8.846, 8.292, 26.05], [11.644, 10.645, 26.05], [5.09, 12.997, 26.05], [9.325, 4.763, 26.05], [12.123, 7.116, 26.05], [5.568, 9.468, 26.05], [6.047, 5.939, 26.05]]}, "run_times": ["search of a film's placings with PET-MAD (124 atoms): 97 s on 16 vCPUs (AMD EPYC).", "r²SCAN+rVV10 relaxation of a slab, 5 runs (36 to 124 atoms): 45 to 311 s each on 16 vCPUs (AMD EPYC, Intel Xeon).", "r²SCAN+rVV10 levels of a slab (124 atoms): 76 s on 16 vCPUs (AMD EPYC)."]}